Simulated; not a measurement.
{"formula": "LaYCo2O6", "space_group": "Pmc2_1", "property": "refractive index and optical absorption", "method": {"name": "r²SCAN+U by independent particles, moved to HSE06's gap, without excitons, local fields, phonons or spin–orbit coupling", "program": "dft"}, "notes": ["r²SCAN+U misplaces the f levels of La, so the transitions from or to them are unreliable.", "The onsets share the error of HSE06's gap. In our tests on eight compounds of Cr, Fe, Co or Ni without moments, HSE06's gap was always wider than the measured one, by 0.5 to 2.3 eV, about as much as it lay above plain r²SCAN's.", "The remaining notes are on the crystal's structure and ground state.", "In a compound of low-spin Fe, Co or Ni without moments, the gap in r²SCAN+U can be too wide as well as too narrow."], "caution": "Some of these results are doubtful; see the notes after them.", "structure": {"cell": {"a": 7.542, "b": 5.286, "c": 5.366}, "sites": [["La", "2a", 0, 0.2429, 0], ["Y", "2b", 0.5, 0.2622, 0.0927], ["Co", "4c", 0.2578, 0.2476, 0.5378], ["O", "2a", 0, 0.3101, 0.5401], ["O", "2b", 0.5, 0.1598, 0.5126], ["O", "4c", 0.2227, 0.0449, 0.2428], ["O", "4c", 0.3026, 0.4593, 0.8261]], "relaxed_in": "r²SCAN+U (U = 2.3 eV on Co)", "starting_structure": "a guess, made by putting other elements into another crystal's structure, and relaxing or resizing it with learned potentials"}, "values": {"refractive_index_at_long_wavelengths": 2.4, "electronic_permittivity": 5.74, "refractive_index_at_589_nm": 2.55, "refractive_index_at_589_nm_by_polarisation": {"along a": 2.54, "along b": 2.55, "along c": 2.56}, "birefringence_at_long_wavelengths": 0.012, "birefringence_at_589_nm": 0.014, "abbe_number": 10, "onset_of_direct_absorption_at_1_per_μm_eV": 3.05, "onset_above_band_gap_eV": 0.06, "onset_of_direct_absorption_at_10_per_μm_eV": 3.23, "direct_absorption_at_589_nm_per_μm": 0, "efficiency_of_an_ideal_solar_cell_0.5_μm_thick_by_direct_absorption_percent": 4.1}, "ground_state": {"method": "r²SCAN+U", "program": "dft", "energy_above_hull_meV_per_atom": 27, "magnetic_order": "none"}, "notes_on_the_results": {"notes": ["The shift to HSE06's gap, of 1.23 eV, is probably set by d or f levels. It would then be false for the other transitions, and this spectrum far from the real one.", "Every transition is moved up by 1.23 eV, which makes the least direct gap 2.99 eV, as in HSE06. That is also its band gap.", "The transition across r²SCAN+U's least direct gap, at Γ, is forbidden or nearly so: its Kane energy 2|p|²/m is under 0.01 eV. The first transition at that point whose mean Kane energy is 1 eV or more lies 0.50 eV higher.", "The polarisations' onsets lie close together: their spread, from where one reaches 1 per μm to where all do, is 0.05 eV.", "Up to 10 eV, the mean ε₂, smoothed by 0.1 eV, has peaks of 6.8 at 4.2 eV and 5.1 at 7.3 eV.", "Sunlight (AM1.5G) offers 1.9 mA/cm² above the band gap of 2.99 eV, of which a film 500 nm thick on a mirror, with no reflection at its front, absorbs 1.7. With only the radiative loss of a perfect absorber with that gap, a film's efficiency would be 4.1%.", "If this gap lies between the filled and the empty d levels of Co, HSE06 may overstate it, since in pyrite it sets such levels over 1 eV farther apart than GW does (Zhang and Jiang, 2021, Front. Chem. 9, 747972). The onsets would then be too high, and the index too low.", "The remaining notes are on the crystal's structure and ground state.", "Another structure of this formula, one built by analogy with a form of LaNdCo₂O₆, in space group Pmc2_1, which starts out like the crystal and relaxes to a lower minimum, lies 8 meV per atom below the crystal."], "on_the_method": {"known_error": "In our test on pyrite, in which so large a shift was set by d levels, this method put the edge of absorption over 1 eV too high."}}, "run_times": {"this_property": ["HSE06 single point with band energies (20 atoms, 54 k-points, bands at 9 k-points): 38 s on 16 vCPUs (AMD EPYC).", "r²SCAN+U single point with independent-particle optics (20 atoms, 200 k-points, 100-point k-mesh for the optics, 197 bands, k·p interpolation between the k-points): 2.9 min on 4 vCPUs (AMD EPYC).", "r²SCAN+U single point with independent-particle optics (20 atoms, 200 k-points, 1 k-point for the optics, 81 empty bands): 1.9 min on 4 vCPUs (AMD EPYC).", "Together these used 29 vCPU-minutes."]}}